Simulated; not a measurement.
{"formula": "C24H27N3O8SZn", "space_group": "P1", "property": "spin–orbit splittings at the band edges", "method": {"name": "r²SCAN with spin–orbit coupling", "program": "dft", "known_error": "In our tests on 11 semiconductors with no atom heavier than tellurium, r²SCAN's split-off energies were typically 5% under the measured ones (in Carrier and Wei, arXiv:cond-mat/0403409), while its gaps are usually too narrow, and its spin splittings have had only one test against measurement (Sakano et al., arXiv:1205.3005)."}, "notes": ["The bands, and so the gap, were made self-consistent with spin–orbit coupling, with no atom moved.", "Coordinates of k are in the reciprocal axes of the conventional cell.", "The remaining notes are on the crystal's structure and ground state.", "The gap in r²SCAN+rVV10 is typically 20 to 30% too narrow, by our tests."], "structure": {"cell": {"a": 5.695, "b": 9.082, "c": 11.411, "alpha": 82.53, "beta": 85.12, "gamma": 89.68}, "sites": [["N", "1a", -0.0046, -0.0044, 0.0053], ["N", "1a", 0.0595, 0.7015, 0.3264], ["N", "1a", 0.5926, 0.6242, 0.9291], ["H", "1a", 0.0057, 0.1198, 0.2435], ["H", "1a", 0.1849, 1.0017, 0.6446], ["H", "1a", 0.2072, 0.3679, 0.0825], ["H", "1a", 0.2632, 0.3972, 0.6757], ["H", "1a", 0.2752, 0.083, 0.2228], ["H", "1a", 0.2564, 0.551, 0.9068], ["H", "1a", 0.4283, 0.2398, 0.5185], ["H", "1a", 0.3074, 0.2642, 0.8304], ["H", "1a", 0.3134, 0.098, 0.0181], ["H", "1a", 0.2707, 0.7804, 0.7823], ["H", "1a", 0.3731, 0.7865, 0.3685], ["H", "1a", 0.412, 0.5978, 0.5437], ["H", "1a", 0.3171, 0.1326, 0.4185], ["H", "1a", 0.4649, 0.3398, -0.009], ["H", "1a", 0.4271, 0.4337, 0.2367], ["H", "1a", 0.6205, 0.1811, 0.4029], ["H", "1a", 0.572, 0.8251, 0.1708], ["H", "1a", 0.6332, 0.9836, 0.203], ["H", "1a", 0.6742, 0.495, 0.1394], ["H", "1a", 0.7235, 0.6367, 0.983], ["H", "1a", 0.6433, 0.0644, 0.7832], ["H", "1a", 0.6748, 0.908, 0.9751], ["H", "1a", 0.8753, 0.9858, 0.4653], ["H", "1a", 0.7949, 0.2558, 0.6326], ["H", "1a", 0.7512, 0.5992, 0.2985], ["H", "1a", 0.7625, 0.4034, 0.4679], ["H", "1a", 0.9658, 0.7651, 0.6055], ["Zn", "1a", 0.025, 0.8597, 0.1737], ["C", "1a", 0.0896, 0.4831, 0.5228], ["C", "1a", 0.1098, 0.379, 0.6292], ["C", "1a", 0.163, 0.1869, 0.8578], ["C", "1a", 0.1674, 0.0938, 0.9633], ["C", "1a", 0.2417, 0.6996, 0.3937], ["C", "1a", 0.2311, 0.6737, 0.0516], ["C", "1a", 0.2634, 0.5934, 0.4908], ["C", "1a", 0.3562, 0.95, 0.6359], ["C", "1a", 0.3624, 0.5647, 0.9798], ["C", "1a", 0.3836, 0.4116, 0.0525], ["C", "1a", 0.4046, 0.8258, 0.7141], ["C", "1a", 0.471, 0.1485, 0.4667], ["C", "1a", 0.5246, 0.0108, 0.5466], ["C", "1a", 0.5353, 0.4108, 0.1567], ["C", "1a", 0.6263, 0.7609, 0.7026], ["C", "1a", 0.6563, 0.2631, 0.1867], ["C", "1a", 0.7434, 0.9418, 0.5353], ["C", "1a", 0.7949, 0.8173, 0.6131], ["C", "1a", 0.7948, 0.0763, 0.8327], ["C", "1a", 0.8122, 0.988, 0.94], ["C", "1a", 0.8948, 0.595, 0.3551], ["C", "1a", 0.9023, 0.4855, 0.4507], ["C", "1a", 0.9529, 0.273, 0.6762], ["C", "1a", 0.9724, 0.1798, 0.7885], ["O", "1a", 0.0108, 0.6631, 0.0698], ["O", "1a", 0.1228, 0.0355, 0.253], ["O", "1a", 0.3455, 0.7719, 0.0933], ["O", "1a", 0.5472, 0.1463, 0.171], ["O", "1a", 0.5684, 0.4782, 0.76], ["O", "1a", 0.6726, 0.8747, 0.2191], ["O", "1a", 0.8548, 0.2642, 0.226], ["O", "1a", 0.9483, 0.5938, 0.796], ["S", "1a", 0.6953, 0.5994, 0.7968]], "relaxed_in": "r²SCAN+rVV10", "starting_structure": "a measured one from the Crystallography Open Database"}, "values": {"r²SCAN_gap_without_the_coupling_eV": 2.73, "r²SCAN_gap_with_the_coupling_eV": 2.73, "valence_top_at": "near k = (−0.04, 0.33, 0.5)", "conduction_bottom_at": "zone-boundary point k = (0.5, −0.5, 0)", "valence_spin_splitting_meV": 1, "valence_spin_splitting_coefficient_α_eV_Å": "under 0.05", "conduction_spin_splitting_meV": 0, "conduction_spin_splitting_coefficient_α_eV_Å": "under 0.05"}, "ground_state": {"method": "r²SCAN+rVV10", "program": "dft", "energy_above_hull_meV_per_atom": 188, "magnetic_order": "none"}, "notes_on_the_results": {"notes": ["Without the coupling, neither edge is a threefold level that lies clear of the other bands, so no split-off energy is given.", "Spins at the valence edge: the band's two branches lie within 1 meV of each other. Near the zone-boundary point k = (0, 0.5, 0.5) they have no splitting that is linear in k, or one with a coefficient under 0.05 eV Å. The fit gives about 0.005, which is too small to be resolved here.", "Spins at the conduction edge: the band's two branches lie within 1 meV of each other. Near the zone-boundary point k = (0.5, −0.5, 0) they have no splitting that is linear in k, or one with a coefficient under 0.05 eV Å.", "The remaining notes are on the crystal's structure and ground state.", "Its volume ends 6% smaller than in the measured structure from which it began. The calculation leaves out thermal and zero-point expansion."]}, "run_times": {"this_property": ["r²SCAN single point, 2 runs (64 atoms): 11 s (16 k-points) and 43 s (72 k-points) on 16 vCPUs (AMD EPYC).", "r²SCAN single point with band energies, 2 runs (64 atoms, 16 k-points): 29 s (bands at 37 k-points) and 42 s (bands at 81 k-points) on 16 vCPUs (AMD EPYC).", "r²SCAN+SOC single point with band energies (64 atoms, 16 k-points, with a search for the band edges over many further k-points): 2.7 min on 16 vCPUs (AMD EPYC).", "Together these used 77 vCPU-minutes."]}}